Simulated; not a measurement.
{"formula": "Ca6Au2N3Cl", "space_group": "P-3m1", "property": "refractive index and optical absorption", "method": {"name": "r²SCAN by independent particles, moved to HSE06's gap, without excitons, local fields, phonons or spin–orbit coupling", "program": "dft", "known_error": "In our tests on 54 crystals with direct gaps over 1.2 eV, it missed the refractive index measured below the gap by 3% on average, while Abbe numbers were about a quarter too high, and absorption near the edge was often only half the measured."}, "notes": ["If p, d or f levels of Au form a band edge, spin–orbit coupling mixes them, which can brighten a weak or forbidden transition, though not one that parity forbids, and can shrink the spread between polarisations.", "The onsets share the error of HSE06's gap. In our tests on 150 semiconductors to which it gave 1 to 4 eV, HSE06 missed the measured gap by 0.3 eV on average, and was up to about 1 eV too narrow in ionic ones.", "The remaining notes are on the crystal's structure and ground state.", "With spin–orbit coupling a gap in r²SCAN is usually too narrow, so it needn't be nearer the real one than the gap without."], "caution": "Some of these results are doubtful; see the notes after them.", "structure": {"cell": {"a": 3.638, "c": 20.683}, "sites": [["Ca", "2c", 0, 0, 0.2812], ["Ca", "2d", "1/3", "2/3", 0.0596], ["Ca", "2d", "1/3", "2/3", 0.5999], ["Au", "2d", "1/3", "2/3", 0.8296], ["N", "1a", 0, 0, 0], ["N", "2d", "1/3", "2/3", 0.3414], ["Cl", "1b", 0, 0, 0.5]], "relaxed_in": "r²SCAN", "starting_structure": "a calculated one, made by putting other elements into a structure from the Materials Project or the Crystallography Open Database and relaxing it with the learned potential PET-OMat"}, "values": {"refractive_index_at_long_wavelengths": 2.83, "electronic_permittivity": 8.01, "refractive_index_at_589_nm": 3.53, "refractive_index_at_589_nm_by_polarisation": {"across c": 3.7, "along c": 3.21}, "birefringence_at_long_wavelengths": 0.142, "birefringence_at_589_nm": 0.489, "abbe_number": null, "onset_of_direct_absorption_at_1_per_μm_eV": 1.62, "onset_above_band_gap_eV": 0.17, "onset_of_direct_absorption_at_10_per_μm_eV": 1.97, "direct_absorption_at_589_nm_per_μm": 17, "efficiency_of_an_ideal_solar_cell_0.5_μm_thick_by_direct_absorption_percent": 26.6}, "ground_state": {"method": "r²SCAN", "program": "dft", "energy_above_hull_meV_per_atom": 12, "magnetic_order": "none"}, "notes_on_the_results": {"notes": ["Every transition is moved up by 0.41 eV, which makes the least direct gap 1.45 eV, as in HSE06. That is also its band gap.", "The transition across r²SCAN's least direct gap, at M, is weak: its Kane energy 2|p|²/m is 0.02 eV, as a mean over polarisations (0.04 across c and 0.00 along c). That is summed over the 2 transitions within about 0.03 eV of the lowest. The first transition at that point whose mean Kane energy is 1 eV or more lies 0.50 eV higher.", "Some polarisation reaches 1 per μm at 1.58 eV, and at 1.69 eV all of them do, a spread of 0.11 eV. By axis, it is first reached at 1.69 eV across c and 1.58 eV along c.", "Up to 8 eV, the mean ε₂, smoothed by 0.1 eV, has peaks of 14 at 3.3 eV and 5.7 at 6.5 eV.", "Light of 589 nm lies above the direct gap, so the index there is the real part of a complex one, which we haven't tested and which can change fast with the wavelength. The mean index doesn't rise from 656 nm to 486, where it is 3.66 and 3.32, so it has no Abbe number.", "Sunlight (AM1.5G) offers 30.8 mA/cm² above the band gap of 1.45 eV, of which a film 500 nm thick on a mirror, with no reflection at its front, absorbs 25.1. With only the radiative loss of a perfect absorber with that gap, a film's efficiency would be 26.6%.", "Spin–orbit coupling, which is left out, narrows the least direct gap by 0.12 eV, and may move the onsets by as much.", "The remaining notes are on the crystal's structure and ground state.", "In our tests on compounds of Rh, Ir, Pd, Pt or Au with oxygen or a halogen, so narrow a gap in r²SCAN was typically 45 to 65% narrower than HSE06's, which may itself be too wide."]}, "run_times": {"this_property": ["HSE06 single point with band energies (12 atoms, 144 k-points, bands at 4 k-points): 34 s on 16 vCPUs (AMD EPYC).", "r²SCAN single point with independent-particle optics (12 atoms, 144 k-points, 137 bands, k·p interpolation between the k-points): 34 s on 4 vCPUs (AMD EPYC).", "r²SCAN single point with independent-particle optics (12 atoms, 144 k-points, 1 k-point for the optics, 48 empty bands): 14 s on 4 vCPUs (AMD EPYC).", "Together these used 12 vCPU-minutes."]}}